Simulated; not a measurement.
{"formula": "C4H12AgCsN2O8S4", "space_group": "C2/c", "property": "electric field gradients and quadrupole couplings", "method": {"name": "r²SCAN+rVV10", "program": "dft", "known_error": "In our tests on 74 crystals, 83 quadrupole couplings of various elements lay typically 10% from the measured ones, and within 25% four times in five, though small ones can be far off."}, "notes": ["The gradients are for atoms at rest. Vzz is the tensor's principal value of largest size. A coupling is the size of eQVzz/h, for the isotope's tabulated quadrupole moment Q (Stone, IAEA, INDC(NDS)-0833, 2021). A site's number counts its element's sites in the structure's order.", "Our tests had no ²H, and no ¹⁴N in a molecule. Where water or a CH₃, NH₃ or NH₄ group turns, a measured coupling is an average, and can be far smaller.", "The remaining notes are on the crystal's structure and ground state.", "r²SCAN+rVV10 puts Cu's and Ag's filled d levels too high, so such a compound's gap is typically 0.6 to 1.1 eV too narrow, and can close."], "caution": "Some of these results are doubtful; see the notes after them.", "structure": {"cell": {"a": 19.081, "b": 5.397, "c": 16.144, "beta": 117.83}, "sites": [["Cs", "4e", 0, 0.1505, 0.25], ["Ag", "4a", 0, 0, 0], ["C", "8f", 0.1647, 0.42, 1.0009], ["C", "8f", 0.1783, 0.2385, 0.7579], ["O", "8f", 0.0284, 0.3428, 0.6669], ["O", "8f", 0.1229, 0.3454, 0.1679], ["O", "8f", 0.1284, 0.121, 0.4506], ["O", "8f", 0.2363, 0.206, 0.6097], ["N", "8f", 0.0908, 0.2671, 0.5671], ["H", "8f", 0.1066, 0.3673, 0.9454], ["H", "8f", 0.1646, 0.0412, 0.7515], ["H", "8f", 0.182, 0.2992, 0.0612], ["H", "8f", 0.1802, 0.3173, 0.821], ["H", "8f", 0.2092, 0.4213, 0.9765], ["H", "8f", 0.2342, 0.2705, 0.7569], ["S", "8f", 0.1015, 0.3947, 0.6628], ["S", "8f", 0.1597, 0.2735, 0.5342]], "relaxed_in": "r²SCAN+rVV10", "starting_structure": "a measured one from the Crystallography Open Database"}, "values": {"sites": {"Cs": {"Vzz_1e21_V_per_m2": 7.33, "asymmetry": 0.37, "isotope": "133Cs", "quadrupole_coupling_size_MHz": 0.608, "highest_NQR_line_MHz": 0.129}, "Ag": {"Vzz_1e21_V_per_m2": -22.0, "asymmetry": 0.23}, "C1": {"Vzz_1e21_V_per_m2": 2.22, "asymmetry": 0.1}, "C2": {"Vzz_1e21_V_per_m2": 2.32, "asymmetry": 0.15}, "O1": {"Vzz_1e21_V_per_m2": 12.5, "asymmetry": 0.07, "isotope": "17O", "quadrupole_coupling_size_MHz": 7.75, "highest_NQR_line_MHz": 2.32}, "O2": {"Vzz_1e21_V_per_m2": 12.0, "asymmetry": 0.14, "isotope": "17O", "quadrupole_coupling_size_MHz": 7.42, "highest_NQR_line_MHz": 2.22}, "O3": {"Vzz_1e21_V_per_m2": 12.4, "asymmetry": 0.06, "isotope": "17O", "quadrupole_coupling_size_MHz": 7.69, "highest_NQR_line_MHz": 2.3}, "O4": {"Vzz_1e21_V_per_m2": 11.7, "asymmetry": 0.16, "isotope": "17O", "quadrupole_coupling_size_MHz": 7.25, "highest_NQR_line_MHz": 2.17}, "N": {"Vzz_1e21_V_per_m2": -8.71, "asymmetry": 0.79, "Vzz_axis": "at 89° to its shortest bond (to S)", "isotope": "14N", "quadrupole_coupling_size_MHz": 4.3, "highest_NQR_line_MHz": 4.08}, "H1": {"Vzz_1e21_V_per_m2": 2.72, "asymmetry": 0.02, "isotope": "2H", "quadrupole_coupling_size_MHz": 0.188, "highest_NQR_line_MHz": 0.142}, "H2": {"Vzz_1e21_V_per_m2": 2.72, "asymmetry": 0.03, "isotope": "2H", "quadrupole_coupling_size_MHz": 0.188, "highest_NQR_line_MHz": 0.142}, "H3": {"Vzz_1e21_V_per_m2": 2.78, "asymmetry": 0.03, "isotope": "2H", "quadrupole_coupling_size_MHz": 0.192, "highest_NQR_line_MHz": 0.146}, "H4": {"Vzz_1e21_V_per_m2": 2.81, "asymmetry": 0.06, "isotope": "2H", "quadrupole_coupling_size_MHz": 0.194, "highest_NQR_line_MHz": 0.149}, "H5": {"Vzz_1e21_V_per_m2": 2.76, "asymmetry": 0.03, "isotope": "2H", "quadrupole_coupling_size_MHz": 0.191, "highest_NQR_line_MHz": 0.145}, "H6": {"Vzz_1e21_V_per_m2": 2.74, "asymmetry": 0.04, "isotope": "2H", "quadrupole_coupling_size_MHz": 0.189, "highest_NQR_line_MHz": 0.144}, "S1": {"Vzz_1e21_V_per_m2": 3.03, "asymmetry": 0.94, "isotope": "33S", "quadrupole_coupling_size_MHz": 5.08, "highest_NQR_line_MHz": 2.89}, "S2": {"Vzz_1e21_V_per_m2": 4.23, "asymmetry": 0.55, "isotope": "33S", "quadrupole_coupling_size_MHz": 7.09, "highest_NQR_line_MHz": 3.72}}}, "ground_state": {"method": "r²SCAN+rVV10", "program": "dft", "energy_above_hull_meV_per_atom": 248, "magnetic_order": "none"}, "notes_on_the_results": {"notes": ["By Löwdin's projections, N's p orbital along the axis of Vzz holds 1.75 electrons, and the two across it 1.33 each on average. These counts move charge from anions to cations, so they compare only between sites with like neighbours, and to about 0.03 electron. In our tests such counts followed large changes of a gradient, but not always those of about 10%.", "Where the asymmetry is near 1, Vzz's sign and axis say little."]}, "run_times": {"this_property": ["r²SCAN+rVV10 single point with electric field gradients (64 atoms, 54 k-points): 30 s on 16 vCPUs (AMD EPYC).", "r²SCAN+rVV10 single point (64 atoms, 54 k-points): 40 s on 16 vCPUs (AMD EPYC).", "Together these used 19 vCPU-minutes."]}}